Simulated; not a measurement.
{"formula": "BaRhAs2", "space_group": "Fmm2", "property": "plasma frequency and Fermi velocity", "method": {"name": "r²SCAN", "program": "The DFT code and BoltzTraP2 26.3.1", "known_error": "In our tests on 28 metals, its plasma frequencies missed the measured ones by 13% in the median and were mostly too high, most of all in the magnets Fe and FeSn, at 1.7 and 2.6 times the measured."}, "notes": ["BoltzTraP2 interpolated the bands from 3639 irreducible k-points. The sums over the Fermi surface are at 300 K, without spin–orbit coupling. The plasma frequency is Drude's, unscreened. All electrons are taken to have one mean free path λ, which isn't calculated. Correlations that make electrons heavier are left out."], "values": {"plasma_frequency_eV": 3.02, "rms_fermi_velocity_1e5_m_per_s": 4.04, "resistivity_times_mean_free_path_1e-16_ohm_m2": 23.9, "lowest_plasma_frequency_eV": 1.07, "highest_plasma_frequency_eV": 3.82, "resistivity_times_mean_free_path_along_best_axis_1e-16_ohm_m2": 16.5, "resistivity_times_mean_free_path_along_worst_axis_1e-16_ohm_m2": 159}, "structure": {"cell": {"a": 5.833, "b": 23.193, "c": 5.749}, "sites": [["Ba", "8c", 0, 0.1126, 0], ["Rh", "8b", 0.25, 0.25, 0.2487], ["As", "8c", 0, 0.1919, 0.4987], ["As", "8d", 0.211, 0, 0.2782]], "relaxed_in": "r²SCAN", "starting_structure": "a calculated one from the Alexandria database"}, "ground_state": {"method": "r²SCAN", "program": "dft", "energy_above_hull_meV_per_atom": 62, "magnetic_order": "none"}, "notes_on_the_results": {"notes": ["The plasma frequency is 3.82 eV along c, 3.42 along a and 1.07 along b, with a root mean square of 3.02. On their own k-mesh, these sums have 0.52 states per eV and atom at the Fermi level.", "The resistivity times λ is 16.5 × 10⁻¹⁶ Ω m² along c, 17.1 along a and 159 along b, with a harmonic mean of 23.9.", "The remaining notes are on the crystal's structure and ground state.", "Another structure of this formula, one from Alexandria in space group Cmcm, lies 12 meV per atom below the crystal."]}, "run_times": {"this_property": ["r²SCAN single point with band energies (8 atoms, 256 k-points, bands at 89 k-points): 44 s on 4 vCPUs (Intel Xeon).", "r²SCAN single point with band energies, 9 runs (8 atoms, 256 k-points): from 21 s (bands at 186 k-points) to 1.9 min (bands at 1,820 k-points) on 16 vCPUs, summing to 6.0 min.", "BoltzTraP2, band interpolation and Boltzmann transport, 4 runs (8 atoms, 5 bands): from 3 s (89 irreducible k-points) to 11 s (1,235 irreducible k-points) on 4 vCPUs (AMD EPYC), summing to 22 s.", "BoltzTraP2, band interpolation and Boltzmann transport (8 atoms, 5 bands, 3,639 irreducible k-points): 40 s on 32 vCPUs (AMD EPYC).", "Together these used 2.0 vCPU-hours."]}}